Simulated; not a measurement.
{"formula": "KSbSe2", "space_group": "P2/c", "property": "relaxed structure and ground state", "method": {"name": "revPBE", "program": "dft", "in_general": "The crystal is relaxed with density functional theory in a plane-wave PAW code, using revPBE, a GGA functional, with spin. DFT starts from a learned potential's guess (PET-MAD or PET-OMat) where that lies near the starting structure, and from the starting structure too where the guess goes far. A few collinear magnetic orders are tried wherever a moment survives, and the relaxation keeps the starting symmetry unless such an order lowers it. All this is at 0 K, for perfectly ordered crystals, without zero-point energy, spin–orbit coupling, a Hubbard U or long-range dispersion forces."}, "structure": {"cell": {"a": 6.931, "b": 6.857, "c": 13.736, "beta": 112.94}, "sites": [["K", "4g", 0.1379, 0.2378, 0.1211], ["Sb", "4g", 0.4256, 0.3088, 0.8784], ["Se", "4g", 0.2203, 0.2788, 0.6451], ["Se", "4g", 0.3749, 0.3155, 0.3874]], "relaxed_in": "revPBE", "starting_structure": "a measured one from the Crystallography Open Database", "before_relaxation": {"space_group": "P-1", "cell": {"a": 6.445, "b": 6.45, "c": 12.481, "alpha": 99.25, "beta": 99.44, "gamma": 103.16}, "sites": [["K", "2i", 0.0637, 0.3241, 0.1536], ["K", "2i", 0.4159, 0.7264, 0.5868], ["Sb", "2i", 0.0792, 0.1955, 0.6512], ["Sb", "2i", 0.4912, 0.7759, 0.086], ["Se", "2i", 0.0631, 0.2142, 0.4057], ["Se", "2i", 0.1036, 0.2157, 0.8792], ["Se", "2i", 0.4758, 0.8173, 0.8646], ["Se", "2i", 0.4909, 0.2526, 0.6762]]}}, "values": {"volume_Å3_per_atom": 37.57, "density_g_per_cm3": 3.52, "formation_energy_eV_per_atom": -0.695, "band_gap_eV": 1.34, "least_direct_gap_eV": 1.46, "magnetic_order": "none"}, "measured": ["The calculation began from the structure of COD 7221206 (Zeitschrift für Naturforschung B 32, 1346, 1977)."], "notes_on_the_results": {"notes": ["Relaxed KSbSe₂: space group P2/c, 16 atoms in the primitive cell, 37.57 Å³ per atom, 3.52 g/cm³", "The crystal began in space group P-1 with 16 atoms in the primitive cell, and ended within 0.03 Å of this higher symmetry.", "Neighbours: K has 6 Se at 3.36 to 3.58 Å [KSe₆ octahedron, angles 70 to 106°]. Sb has 4 Se (2 at 2.60 to 2.61 and 2 at 2.96 to 2.97 Å, the nearest two 104° apart) [SbSe₄, with angles of 87 to 177°]. Se1 has 2 Sb at 2.60 and 2.96 Å (93° apart) and 3 K (1 at 3.36, 1 at 3.54 and 1 at 3.58 Å). Se2 has 2 Sb at 2.61 and 2.97 Å (93° apart) and 3 K (1 at 3.42, 1 at 3.46 and 1 at 3.55 Å).", "DFT ends in this structure from a learned potential's guess, which lay near the starting structure.", "Formation energy: −0.695 eV per atom, from bcc K (space group Im-3m), rhombohedral Sb (space group R-3m) and trigonal Se (space group P3_121).", "Magnetism: no moments survive from a start with parallel spins.", "Band gap (revPBE): 1.34 eV, indirect, from the zone-boundary point k = (0, 0.5, 0) to the zone-boundary point k = (0.5, 0.5, 0). The least direct gap is 1.46 eV, at a point near k = (0.24, 0.5, −0.05). Here k is in the reciprocal axes of the conventional cell."]}, "run_times": {"this_calculation": ["revPBE single point (16 atoms, 24 k-points, spin-polarised): 19 s on 4 vCPUs (AMD EPYC).", "revPBE relaxation, 3 runs (16 atoms): from 8 s (16 k-points, 5 steps) to 18 s (24 k-points, 10 steps) on 16 vCPUs, summing to 36 s.", "revPBE single point with band energies (16 atoms, 16 k-points, bands at 95 k-points): 12 s on 16 vCPUs (AMD EPYC).", "revPBE single point with band energies (16 atoms, 16 k-points, bands at 30 k-points): 14 s on 4 vCPUs (AMD EPYC).", "Together these used 15 vCPU-minutes."]}}